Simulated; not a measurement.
{"formula": "Cs2TlBiF6", "space_group": "Fm-3m", "property": "band gap under pressure", "method": {"name": "r²SCAN, from cells of slightly less and more volume with the shape and atoms relaxed, at 0 K", "program": "dft", "known_error": "In our tests of r²SCAN on nine mostly stiff crystals without moments, the gap's dE/d ln V was on average 1.0 eV from the measured one and its dE/dP 7 meV per GPa, though a soft crystal's error per GPa can be many times that."}, "notes": ["The slopes leave out spin–orbit coupling, which can change them.", "The remaining notes are on the crystal's structure and ground state.", "A real form can lie above another if it is made at high pressure or temperature. DFT can also misrank two forms, as r²SCAN puts rutile above anatase, and hcp Co above bcc.", "Without spin–orbit coupling, the gap in r²SCAN of a compound of Pb, Bi or Po can be far wider than the real one, as it is in PbTe and Bi₂Te₃.", "With spin–orbit coupling a gap in r²SCAN is usually too narrow, so it needn't be nearer the real one than the gap without."], "values": {"gap_slope_with_pressure_meV_per_GPa": -153, "gap_slope_with_log_volume_eV": 5.03, "least_direct_gap_slope_with_log_volume_eV": 5.03, "hydrostatic_bulk_modulus_GPa": 33.0}, "structure": {"cell": {"a": 9.79}, "sites": [["Cs", "8c", 0.25, 0.25, 0.25], ["Tl", "4a", 0, 0, 0], ["Bi", "4b", 0.5, 0.5, 0.5], ["F", "24e", 0.2698, 0, 0]], "relaxed_in": "r²SCAN", "starting_structure": "a measured one from the Crystallography Open Database"}, "ground_state": {"method": "r²SCAN", "program": "dft", "energy_above_hull_meV_per_atom": 26, "band_gap_eV": 3.31, "band_gap_with_spin_orbit_eV": 2.18, "magnetic_order": "none"}, "notes_on_the_results": {"notes": ["With 2% less and more volume (steps of 0.02 in ln V), and the shape and atoms relaxed, the pressure changes by +0.70 and −0.62 GPa, which is a bulk modulus of 33.0 GPa.", "The r²SCAN gap changes by −103 meV when squeezed and by +98 meV when stretched, so dE/d ln V is 5.03 eV and dE/dP is −152.6 meV per GPa.", "The gap stays direct, so the least direct gap has nearly the same slope.", "The remaining notes are on the crystal's structure and ground state.", "Another structure of this formula, one from Alexandria in space group P2_1/c, lies 14 meV per atom below the crystal."]}, "run_times": {"this_property": ["r²SCAN relaxation in a fixed cell, 3 runs (10 atoms, 6×6×6 k-mesh): from 11 s (1 step) to 17 s (3 steps) on 4 vCPUs (AMD EPYC), summing to 42 s.", "r²SCAN single point with band energies, 3 runs (10 atoms, 4×4×4 k-mesh, bands at 22 k-points): 9 s each on 4 vCPUs (AMD EPYC), summing to 27 s.", "Together these used 4.6 vCPU-minutes."]}}